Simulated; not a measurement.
{"formula": "Ba3NiNb2O9", "space_group": "P-3m1", "property": "thermal expansion", "method": {"name": "the quasi-harmonic approximation to first order (Grüneisen's relation), by finite displacements in r²SCAN+U", "program": "The DFT code for the forces and stresses, with our own scripts for the phonons and their sums", "known_error": "In our test of r²SCAN on 31 insulators without moments, mostly simple and all bonded in three dimensions, the mean coefficient near 300 K was typically 9% from the measured one, and nine in ten were within 20%, while the seven whose axes were compared, all uniaxial, were typically 1 × 10⁻⁶/K off along an axis and 4 at worst, which a crystal that expands more may exceed."}, "notes": ["The phonons are frozen waves at 2 special wavevectors, in supercells of up to 60 atoms, with the crystal pulled and pushed by up to 0.8%.", "The modes and the stiffness are kept as at 0 K, so above 300 K a real crystal's coefficient usually rises further than these do.", "The full quasi-harmonic approximation, which lets the crystal soften as it swells, tends to overshoot in insulators. Here the full approximation takes each frequency as a straight line in the strain. In our test on seven cubic crystals, a fifth to a third of its rise over the first-order value came from that simplification.", "The listed modes are at the volume of 0 K, and their Grüneisen parameters are for pressure from all sides. A single mode's is less sure than a group's, above all at a low frequency.", "Left out are defects, melting and other changes of phase, and any anharmonicity beyond the modes' shift with strain.", "The spins are held in their order of 0 K at every temperature, so the change of volume as that order is lost, as in Invar, is left out too, as is their heat capacity.", "Heat's excitation of an ion's low-lying d or f levels isn't calculated, so where such levels are unequally filled the axes can be far off.", "A mean coefficient is over the directions, and at one temperature unless a range is named. The bulk moduli are Reuss's bound. Those at 0 and 300 K are the static lattice's at those temperatures' volumes, so they have only the softening that comes from swelling. The modes are grouped by frequency, and their Grüneisen parameters are weighted by heat capacity. Those, the thermal pressures and any compliances are at the volume of 0 K with zero-point motion, and the mean coefficient is the thermal pressure over three times the modulus there.", "Wavevectors q are in the reciprocal axes of the conventional cell.", "The remaining notes are on the crystal's structure and ground state.", "In our tests on oxides of divalent Mn or Ni, the gap in r²SCAN with a U was mostly too narrow, by up to 1.8 eV.", "r²SCAN+U can choose the wrong magnetic order, or give one to a crystal that really has none."], "structure": {"cell": {"a": 5.767, "c": 7.084}, "sites": [["Ba", "1a", 0, 0, 0], ["Ba", "2d", "1/3", "2/3", 0.3357], ["Ni", "1b", 0, 0, 0.5], ["Nb", "2d", "1/3", "2/3", 0.8214], ["O", "3e", 0.5, 0, 0], ["O", "6i", 0.1713, 0.8287, 0.6741]], "relaxed_in": "r²SCAN+U (U = 2.4 eV on Ni)", "starting_structure": "a calculated one from the Open Quantum Materials Database"}, "values": {"mean_linear_expansion_at_300_K_1e-6_per_K": 10.1, "expansion_by_axis_at_300_K_1e-6_per_K": {"a": 10.2, "b": 10.2, "c": 9.7}, "thermal_pressure_by_axis_at_300_K_MPa_per_K": {"a": 4.4, "b": 4.4, "c": 4.4}, "compliances_at_0_K_per_TPa": {"S11 + S12": 3.27, "S13": -0.96, "S33": 4.17}, "mean_linear_expansion_by_temperature_1e-6_per_K": {"100 K": 5.8, "200 K": 8.8, "300 K": 10.1, "400 K": 10.7, "500 K": 11.0, "700 K": 11.4, "1000 K": 11.6, "1300 K": 11.6}, "mean_linear_expansion_from_300_to_1000_K_1e-6_per_K": 11.2, "fully_quasi_harmonic_expansion_at_300_K_1e-6_per_K": 10.7, "mean_gruneisen_parameter_at_300_K": 1.78, "mean_frequency_by_third_of_the_modes_cm-1": {"lowest": 120, "middle": 262, "highest": 528}, "gruneisen_parameter_by_third_of_the_modes": {"lowest": 2.4, "middle": 1.6, "highest": 1.2}, "part_of_mean_expansion_by_third_of_the_modes_1e-6_per_K": {"lowest": 5.3, "middle": 3.1, "highest": 1.6}, "thermal_pressure_at_300_K_MPa_per_K": 4.4, "zero_point_swelling_percent_of_volume": 0.65, "volume_at_300_K_Å3_per_atom": 13.77, "density_at_300_K_g_per_cm3": 6.43, "static_bulk_modulus_GPa": 150, "bulk_modulus_at_0_K_GPa": 146, "bulk_modulus_at_300_K_GPa": 142, "heat_capacity_at_constant_pressure_at_300_K_J_per_K_mol_atoms": 20.7, "specific_heat_at_300_K_J_per_g_K": 0.388, "calculated_wavevectors": [{"at": "q = (1/4, 0, 0)", "percent_of_zone": 50.0, "modes_as_cm-1_and_gruneisen_parameter": [[53, 2.2], [54, 1.9], [90, 2.5], [92, 2.2], [97, 2.4], [100, 2.5], [102, 2.4], [108, 2.1], [109, 2.3], [144, 2.5], [144, 2.6], [155, 2.9], [160, 1.6], [174, 2.3], [184, 2.52], [189, 1.79], [190, 1.54], [202, 2.35], [210, 2.56], [214, 3.61], [217, 2.16], [246, 1.74], [262, 0.81], [268, 1.24], [278, 1.41], [284, 0.85], [289, 0.93], [317, 0.72], [328, 0.61], [368, 0.61], [375, 0.51], [395, 0.57], [395, 0.43], [430, 0.68], [434, 0.64], [440, 0.63], [470, 1.85], [492, 2.24], [508, 2.09], [558, 1.83], [587, 1.61], [589, 1.62], [721, 1.16], [767, 1.06], [773, 1.17]]}, {"at": "q = (1/4, 1/4, 0)", "percent_of_zone": 50.0, "modes_as_cm-1_and_gruneisen_parameter": [[74, 2.8], [80, 2.4], [88, 2.5], [94, 2.4], [96, 2.5], [98, 2.5], [99, 2.4], [102, 2.5], [115, 2.5], [148, 2.7], [161, 3.0], [164, 2.0], [174, 1.74], [175, 2.13], [176, 1.99], [184, 2.26], [201, 3.03], [209, 2.38], [221, 2.08], [222, 1.77], [237, 1.05], [262, 2.53], [266, 1.46], [273, 1.19], [282, 1.11], [304, 1.05], [313, 0.84], [327, 0.63], [343, 0.6], [347, 0.68], [369, 0.47], [378, 0.44], [384, 0.31], [438, 0.68], [438, 0.78], [446, 0.68], [462, 1.97], [484, 2.3], [488, 2.13], [569, 1.7], [583, 1.64], [600, 1.55], [733, 1.15], [758, 1.11], [763, 1.15]]}]}, "measured": ["Measured: density 6.554 g/cm³ (1:2 ordered hexagonal perovskite, theoretical density from lattice parameters)."], "ground_state": {"method": "r²SCAN+U", "program": "dft", "energy_above_hull_meV_per_atom": 0, "magnetic_order": "antiferromagnetic"}, "notes_on_the_results": {"notes": ["As a check, a set that samples the zone more coarsely (one special wavevector, in a supercell of 30 atoms) gives a mean coefficient of 10.1 × 10⁻⁶/K and a mean Grüneisen parameter of 1.78, both at 300 K. Along an axis the two sets' coefficients differ by up to 0.2 × 10⁻⁶/K. Both sets were chosen by the learned potential PET-OMat, which gives 11.4 × 10⁻⁶/K for the mean coefficient at 300 K, on a structure that the potential relaxed and DFT didn't.", "In the coarser set of wavevectors, the Grüneisen parameters of the groups of modes differ by up to 0.01, and their mean frequencies by up to 2%.", "No mode at these wavevectors has a negative Grüneisen parameter.", "In DFT the crystal has no imaginary mode at the wavevectors that were calculated for these numbers, near the volume that zero-point motion gives it. It is stable throughout the zone in the learned potential PET-OMat, on a structure that the potential relaxed and DFT didn't.", "A separate calculation of its harmonic spectrum, by frozen waves, found no imaginary mode at its own wavevectors."]}, "run_times": {"this_property": ["The learned potential PET-OMat, relaxation, and quasi-harmonic phonons in supercells (15-atom unit cell): 2.0 min on 4 vCPUs (AMD EPYC).", "r²SCAN+U single point, 196 runs (spin-polarised): from 13 s (30 atoms, 72 k-points) to 2.4 min (60 atoms, 24 k-points) on 16 vCPUs, summing to 3.0 h.", "Together these used 48 vCPU-hours."]}}